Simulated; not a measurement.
{"formula": "TiO2", "space_group": "I4_1/amd", "property": "point defect", "of": {"defect": "interstitial K"}, "method": {"name": "DD-RSH-CAM supercell at one k-point, with the atoms relaxed from where r²SCAN left them after a search in PBEsol, and corrected for its size, with r²SCAN's changes of energy in a larger supercell of 144 atoms", "program": "VASP 6.6.1, with our DFT code for the band gap and the permittivities, and pydefect 0.10.1 for the correction", "known_error": "This sort of defect wasn't checked systematically, but donors' levels deeper than 0.1 eV were 0.4 eV from measured ones on average, and anion vacancies' 0.2 eV; those tests had no larger supercell and no relaxation in the hybrid. This method failed a later check on impurities of many sorts, though it would have passed without the cases in Ge. It missed 6 of 24 measured levels, and we allowed at most a fifth. With each missed one put at a band edge, it was off by 19% of the gap on average, and a guess of mid-gap by 28%. That leaves out 82 more, which it hadn't settled or hadn't been run for. Of the 17 in hosts other than Ge it missed 3, and was off by 14%, against that guess's 25%."}, "notes": ["Charges from +1 to −1 were calculated, in a supercell of 72 atoms whose images lie 9.6 Å apart. There, at one mean-value k-point, away from Γ, VASP relaxed eight defect structures with PBEsol, and then, with r²SCAN, the best at each charge that the defect held. A relaxation stops, often at its first step in the second functional, once it is predicted to gain under 4 meV more in the first or 8 meV in the second, and that gain is counted. One that runs out of steps may have up to 50 meV left. The size correction (after Kumagai and Oba) uses a static permittivity of 27 to 57 by axis.", "Only its likeliest places were calculated, so a lower one may have been missed. Only the nearest neighbours are listed, so longer bonds may be left out.", "The remaining notes are on the crystal's structure and ground state.", "The gap in r²SCAN is typically 20 to 30% too narrow, by our tests."], "values": {"host_band_gap_eV": 4.64, "stable_charges": [1, 0], "transition_levels": [{"charges": "+1/0", "above_valence_band_eV": 4.11, "below_conduction_band_eV": 0.54}], "capture_of_a_carrier": {"charge_before": 0, "captures": "hole", "zero_phonon_line_eV": 4.11, "relaxation_energy_eV": 1.02, "mean_phonon_energy_meV": 88, "huang_rhys_factor": 11.7, "classical_barrier_to_nonradiative_capture_eV": 2.32, "emission_peak_if_radiative_eV": 3.08, "emission_width_at_300_K_eV": 0.73}}, "structure": {"origin_choice": 2, "cell": {"a": 3.778, "c": 9.583}, "sites": [["Ti", "4a", 0, 0.75, 0.125], ["O", "8e", 0, 0.25, 0.0823]], "relaxed_in": "r²SCAN", "starting_structure": "a measured one from the Crystallography Open Database"}, "ground_state": {"method": "r²SCAN", "program": "our DFT code", "energy_above_hull_meV_per_atom": 0, "magnetic_order": "none"}, "notes_on_the_results": {"notes": ["VASP then relaxed the perfect cell and two of the defect's structures in DD-RSH-CAM, on the same lattice. The perfect cell's atoms moved by up to 0.02 Å, which gained 0.13 eV, and the defect's structures were given the same moves beforehand. The valence-band top is the perfect cell's highest level, moved by r²SCAN's step from its k-point to the true top. The gap of 4.64 eV is DD-RSH-CAM's by our DFT code on r²SCAN's structure, plus the 0.07 eV by which relaxing widened it at the cell's k-point. DD-RSH-CAM's share of exact exchange falls from 100% at short range to 17% at long range, which is the inverse of the crystal's electronic permittivity, and is half way between at 0.3 Å. Where a band edge is made of d levels whose shell isn't full, DD-RSH-CAM's gap can be far too wide: by 1 to 3 eV in the monoxides from MnO to NiO (Liu et al., 2020, J. Phys.: Condens. Matter 32, 015502). In our tests it is 0.7 eV too wide in TiO₂, whose shell is empty, and in LiCoO₂, whose cobalt has no moment, it is 6.5 eV where HSE06 gives 4.2.", "With r²SCAN, VASP also relaxed the states that are stable or nearly so in a larger supercell, of 144 atoms whose images lie 12.2 Å apart, and corrected them likewise. That changed their energies by −0.11 eV at +1. DD-RSH-CAM wasn't run in that cell, and its energies at those charges are given the same changes.", "As the Fermi level rises through the gap, the defect's charge goes from +1 to 0. (+1/0) lies 4.11 eV above the valence-band top and 0.54 eV below the conduction-band bottom. No negative state was found to be stable in the gap.", "Counting from the valence-band top, the study from r²SCAN's energies, in HSE06's gap of 3.6 eV, has (+1/0) shallow, under 0.01 eV from the conduction-band bottom by a hydrogen-like model.", "At a charge of +1, it has 6 O at 2.31 to 2.81 Å and 2 Ti at 2.72 Å. At a charge of 0, with one unpaired electron and 91% of the atoms' spin on one Ti, it has 5 O at 2.31 to 2.36 Å and 3 Ti at 2.74 to 2.78 Å.", "The defect's own relaxation in DD-RSH-CAM gained 0.08 eV at +1 and 0.67 eV at 0.", "At a charge of 0 the defect can capture a hole from the valence-band top, which frees 4.11 eV. The atoms then move, by 2.5 amu^½ Å in mass-weighted distance, and give 1.02 eV to phonons, so the emission peaks at 3.08 eV. Of that relaxation, 0.29 eV is the correction for the cell's size, mostly for the ions' polarisation beyond it. The motion and its forces are only those within the cell. By the forces that set off that motion, the phonons' mean energy is 88 meV, and so the Huang–Rhys factor is 12. That makes the band 0.71 eV wide at half its height in the cold, and 0.73 eV at 300 K. The two states' parabolas cross 2.3 eV up, which is the classical barrier to capture without light. Any error in DD-RSH-CAM's gap passes into these energies. Stiff modes rule the phonons' mean energy, so the Huang–Rhys factor is a lower bound. This hybrid's light wasn't checked against measurement.", "The larger supercell raises the level (+1/0) by 0.11 eV, or 2% of the gap. That move may be false, since the charge 0 wasn't run there and got no change.", "The functionals r²SCAN, HSE06 and DD-RSH-CAM agree that this defect can turn positive (a donor level), and that it is stable at a charge of +1 and 0. A level counts here however deep it is, and needn't dope the crystal. The one level that can be compared is (+1/0): r²SCAN, HSE06 and DD-RSH-CAM put it 100%, 100% and 89% of the way up their gaps, and differ by 11% of the gap. In r²SCAN and HSE06 it is taken as shallow, with a hydrogen-like model's depth. These results aren't independent: each hybrid starts from r²SCAN's structures and spins and tries no other charge, and r²SCAN takes HSE06's band edges.", "Across a series of dopants between the atoms in this crystal, r²SCAN, HSE06 and DD-RSH-CAM mostly agree on the trend of the levels that all three give as values. Among 14 dopants, 55 pairs of those levels have the same charges and lie at least 5% of the gap apart in some functional, and all three put 48 of these pairs in the same order. That leaves out any level that one of them doesn't settle, on which they may agree less. On whether a dopant can turn positive, negative, both or neither anywhere in the gap, they agree for 9 of the 9 whose stable charges all three give."]}, "run_times": {"this_property": ["Our DFT code, r²SCAN DFPT permittivity and Born charges with their ground state (6 atoms, 200 k-points, further k-points of its own for the field's response): 10 s on 4 vCPUs (AMD EPYC).", "Our DFT code, RPA@r²SCAN dielectric matrix at one q-point with its ground state (6 atoms, 9 k-points, 614 empty bands, 150 eV screening cutoff): 5 s on 4 vCPUs (AMD EPYC).", "Our DFT code, DD-RSH-CAM single point (6 atoms, 147 k-points): 11 s on 16 vCPUs (AMD EPYC).", "Our DFT code, DD-RSH-CAM's screened stand-in single point with band energies (6 atoms, 147 k-points, bands at 5 k-points): 33 s on 16 vCPUs (AMD EPYC).", "Our DFT code, r²SCAN single point (6 atoms, 147 k-points): 3 s on 4 vCPUs (AMD EPYC).", "Our DFT code, HSE06 single point with band energies (6 atoms, 147 k-points, bands at 5 k-points): 23 s on 16 vCPUs (AMD EPYC).", "Our DFT code, r²SCAN single point with band energies (6 atoms, 243 k-points, bands at 4 k-points): 7 s on 4 vCPUs (AMD EPYC).", "Our DFT code, r²SCAN DFPT Γ-point phonons, permittivity and Born charges with their ground state (6 atoms, 200 k-points, further k-points of its own for the field's response): 23 s on 4 vCPUs (Intel Xeon).", "pydefect, finite-size charge corrections, 17 runs: 2 to 3 s each on 4 vCPUs, summing to 38 s.", "Its runs, timed or not, include those on the perfect crystal, and the semilocal search for the defect's structures."]}}